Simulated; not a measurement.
{"formula": "Ba3Ge4Si2", "space_group": "C2/m", "property": "orbital make-up of the electronic states", "method": {"name": "r²SCAN, with Löwdin's projections of the states", "program": "our DFT code", "known_error": "In our tests on 61 crystals, our DFT code and VASP agreed within 0.05 eV on a centre and 1 point on a share nine times in ten, but another choice of orbitals often changes a share by 10 to 60% of itself, and typically moves a centre by 0.1 eV, or by 0.3 for an early metal's d and 0.7 for a metal's p."}, "notes": ["Our DFT code projects the states on free atoms' orbitals, made orthogonal by Löwdin's method, and our own script averages over energy, so counts and shares are approximate.", "A shell's centre is the mean energy of the middle 80% of its filled states, over all its element's atoms, and its marks are the means around their 10% and 90% points. Its count includes its share of the bonds, so a formally empty shell has one too.", "Energies are from the Fermi level, and states are counted down to −17 eV. A shell may have gaps between its marks, so its centre is a mean and needn't be a level. Weight in a distant band can pull a mark far out, and the centre too.", "Densities of states are of both spins, and are converged to about 5%, except beside narrow peaks and in dips. Those at the Fermi level are averaged over about 0.1 eV, so beside a steep edge they take in its tail.", "The rest of the states lies in shells that aren't named, such as most elements' outer s, or in no orbital, as between the atoms. Most metals' empty p shells aren't projected on, so their neighbours' counts and shares take in part of that weight.", "The empty d shell of Ba is projected on for the shares, and not for the counts.", "The d shell of Ba is wide enough to take in part of the neighbours' states, so its weight at the Fermi level can be too high.", "These states are calculated without spin–orbit coupling, which would split Ba 5p."], "values": {"filled_shells": {"Ba 5p": {"electrons_per_atom": 6.0, "centre_eV": -13.88, "lower_mark_eV": -14.2, "upper_mark_eV": -13.2}, "Ge 4s": {"electrons_per_atom": 1.5, "centre_eV": -8.48, "lower_mark_eV": -11.1, "upper_mark_eV": -3.6}, "Ge 4p": {"electrons_per_atom": 3.3, "centre_eV": -2.75, "lower_mark_eV": -7.9, "upper_mark_eV": -0.7}, "Si 3p": {"electrons_per_atom": 3.1, "centre_eV": -3.25, "lower_mark_eV": -8.9, "upper_mark_eV": -0.8}}, "states_at_the_fermi_level_per_eV_per_atom": 0.37, "mean_states_per_eV_per_atom_in_ranges_from_the_fermi_level": {"−1.5 to 0 eV": 0.42, "−0.3 to 0 eV": 0.41, "0 to 0.3 eV": 0.32, "0 to 1.5 eV": 0.36}, "shares_at_the_fermi_level_percent": {"Ge 4p": 36, "Ba 5d": 34, "Si 3p": 19, "Ge 4s": 2, "the rest": 9}, "states_at_the_fermi_level_per_eV_per_atom_of_its_element": {"Ba 5d": 0.38, "Ge 4s": 0.014, "Ge 4p": 0.3, "Si 3p": 0.31}}, "structure": {"cell": {"a": 13.228, "b": 4.063, "c": 9.538, "beta": 98.83}, "sites": [["Ba", "2a", 0, 0, 0], ["Ba", "4i", 0.3578, 0, 0.3506], ["Ge", "4i", 0.083, 0, 0.3481], ["Ge", "4i", 0.3003, 0, 0.978], ["Si", "4i", 0.3428, 0, 0.7357]], "relaxed_in": "r²SCAN", "starting_structure": "a calculated one from the Alexandria database"}, "ground_state": {"method": "r²SCAN", "program": "our DFT code", "energy_above_hull_meV_per_atom": 52, "magnetic_order": "none"}, "notes_on_the_results": {"notes": ["Within 1.5 eV of the Fermi level the density of states, per eV and atom and averaged over about 0.1 eV, is highest (0.63) at −1.05 eV. It stays above half of that from −1.98 to −0.63 eV, which reaches beyond those 1.5 eV. Within 1.5 eV of the Fermi level it is lowest (0.28) at +0.30 eV."]}, "run_times": {"this_property": ["Our DFT code, r²SCAN single point with density of states, 2 runs (9 atoms, 324 k-points, 2,023-point k-mesh for the density of states): 50 to 68 s each on 16 vCPUs (AMD EPYC).", "Of these, the runs added for the analysis of the shells (methods run: r²SCAN) used 18 vCPU-minutes.", "Of these, the runs added for the analysis of the Fermi level (methods run: r²SCAN) used 13 vCPU-minutes.", "A calculation may also rest on runs that weren't added for it."]}}